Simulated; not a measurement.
{"formula": "C17H14O6S", "space_group": "P-1", "property": "effective masses", "method": {"name": "r²SCAN+rVV10 without spin–orbit coupling or phonons, as the bare bands' conductivity masses, averaged over each edge's carriers at 300 K", "program": "The DFT code and BoltzTraP2 26.3.1"}, "notes": ["A carrier's mass is the harmonic mean over directions.", "The distance to the next band is the least at one k-point, among the states within 0.1 eV of the edge.", "A density-of-states mass gives the effective density of states at 300 K, and can lie under the conductivity mass where a band isn't parabolic.", "Values are capped at 50 mₑ. A heavier mass is only rough, and the interpolation's noise can make it far too light.", "Coordinates of k are in the reciprocal axes of the conventional cell.", "The remaining notes are on the crystal's structure and ground state.", "In a crystal of molecules, the gap in r²SCAN+rVV10 was typically 35 to 45% narrower than by G₀W₀ in our tests."], "caution": "Some of these results are doubtful; see the notes after them.", "structure": {"cell": {"a": 7.722, "b": 9.011, "c": 10.79, "alpha": 98.33, "beta": 93.27, "gamma": 92.82}, "sites": [["C", "2i", 0.0159, 0.2449, 0.0965], ["C", "2i", 0.0744, 0.5103, 0.8219], ["C", "2i", 0.0872, 0.5542, 0.155], ["C", "2i", 0.1117, 0.6652, 0.8542], ["C", "2i", 0.1399, 0.0599, 0.6809], ["C", "2i", 0.1775, 0.3098, 0.0772], ["C", "2i", 0.2002, 0.9625, 0.5701], ["C", "2i", 0.2129, 0.4653, 0.1046], ["C", "2i", 0.1946, 0.8106, 0.5637], ["C", "2i", 0.2739, 0.1829, 0.4601], ["C", "2i", 0.2672, 0.0283, 0.467], ["C", "2i", 0.2618, 0.713, 0.4628], ["C", "2i", 0.3349, 0.2382, 0.3568], ["C", "2i", 0.3245, 0.9315, 0.3655], ["C", "2i", 0.3554, 0.4728, 0.7495], ["C", "2i", 0.3896, 0.137, 0.2587], ["C", "2i", 0.3848, 0.9838, 0.26], ["H", "2i", 0.0116, 0.875, 0.9282], ["H", "2i", 0.0508, 0.141, 0.6527], ["H", "2i", 0.077, 0.993, 0.7437], ["H", "2i", 0.1105, 0.6749, 0.176], ["H", "2i", 0.1412, 0.7558, 0.637], ["H", "2i", 0.2385, 0.7162, 0.8432], ["H", "2i", 0.2294, 0.2607, 0.5363], ["H", "2i", 0.25, 0.1259, 0.7335], ["H", "2i", 0.3395, 0.3576, 0.3525], ["H", "2i", 0.3363, 0.5163, 0.085], ["H", "2i", 0.3471, 0.5448, 0.6765], ["H", "2i", 0.4163, 0.5349, 0.8365], ["H", "2i", 0.4301, 0.3767, 0.7187], ["H", "2i", 0.4276, 0.9068, 0.1827], ["O", "2i", 0.1863, 0.4134, 0.7708], ["O", "2i", 0.2747, 0.0457, 0.985], ["O", "2i", 0.2703, 0.5781, 0.4546], ["O", "2i", 0.3244, 0.7804, 0.365], ["O", "2i", 0.4618, 0.1948, 0.1589], ["O", "2i", 0.4605, 0.2706, 0.9569], ["S", "2i", 0.3432, 0.1959, 0.0293]], "relaxed_in": "r²SCAN+rVV10", "starting_structure": "a measured one from the Crystallography Open Database"}, "values": {"electron_mass_mₑ": 4.2, "electron_masses_by_direction_mₑ": {"along a": 1.7, "at 4° from b": 9.2, "normal to the ab plane": "over 50"}, "electron_density_of_states_mass_mₑ": 5.2, "effective_density_of_conduction_states_at_300_K_per_cm3": 3e+20, "conduction_bottom_at": "zone-boundary point k = (0.5, −0.5, 0.5)", "distance_to_the_next_conduction_band_eV": 0.46, "hole_mass_mₑ": 12, "hole_masses_by_direction_mₑ": {"at 9° from [01−1]": 7.0, "at 14° from [111]": 13, "at 18° from a": 29}, "hole_density_of_states_mass_mₑ": 9.3, "effective_density_of_valence_states_at_300_K_per_cm3": 7.1e+20, "valence_top_at": "Γ", "distance_to_the_next_valence_band_eV": 0.0}, "ground_state": {"method": "r²SCAN+rVV10", "program": "dft", "energy_above_hull_meV_per_atom": 247, "magnetic_order": "none"}, "notes_on_the_results": {"notes": ["Electrons, whose edge lies at the zone-boundary point k = (0.5, −0.5, 0.5): 1.67 mₑ along a, 9.19 at 4° from b and 1500 normal to the ab plane, with a harmonic mean of 4.24. Their density-of-states mass, with all bands and valleys, is 5.21 mₑ. At the edge's own wavevector, the next band lies 0.65 eV higher. Among the states within 0.1 eV of the edge, that vertical distance falls to about 0.46 eV.", "HSE06 puts the conduction bottom at zone-boundary point k = (0.5, −0.5, 0), so the electrons' masses may differ from these.", "HSE06 puts the valence top at zone-boundary point k = (0.5, 0, 0), so the holes' masses may differ from these.", "The remaining notes are on the crystal's structure and ground state.", "Its volume ends 7% smaller than in the measured structure from which it began. The calculation leaves out thermal and zero-point expansion."], "on_the_method": {"known_error": "We have no test on crystals of molecules or on bands as narrow as its electrons' and holes', whose masses depend strongly on the functional, and whose real carriers often hop as small polarons."}}, "run_times": {"this_property": ["r²SCAN+rVV10 single point with band energies, 6 runs (76 atoms, 18 k-points): from 27 s (bands at 2 k-points) to 2.3 min (bands at 320 k-points) on 16 vCPUs (Intel Xeon), summing to 8.7 min.", "BoltzTraP2, band interpolation and Boltzmann transport (76 atoms, 6 bands, 442 irreducible k-points): 4 s on 4 vCPUs (AMD EPYC).", "Together these used 2.3 vCPU-hours."]}}